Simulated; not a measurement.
{"formula": "RhPd15Cu4", "space_group": "P4/mmm", "property": "orbital make-up of the electronic states", "method": {"name": "r²SCAN, with Löwdin's projections of the states", "program": "our DFT code", "known_error": "In our tests on 61 crystals, our DFT code and VASP agreed within 0.05 eV on a centre and 1 point on a share nine times in ten, but another choice of orbitals often changes a share by 10 to 60% of itself, and typically moves a centre by 0.1 eV, or by 0.3 for an early metal's d and 0.7 for a metal's p."}, "notes": ["Our DFT code projects the states on free atoms' orbitals, made orthogonal by Löwdin's method, and our own script averages over energy, so counts and shares are approximate.", "A shell's centre is the mean energy of the middle 80% of its filled states, over all its element's atoms, and its marks are the means around their 10% and 90% points. Its count includes its share of the bonds, so a formally empty shell has one too.", "Energies are from the Fermi level, and states are counted down to −12 eV. A shell may have gaps between its marks, so its centre is a mean and needn't be a level. Weight in a distant band can pull a mark far out, and the centre too.", "Densities of states are of both spins, and are converged to about 5%, except beside narrow peaks and in dips. Those at the Fermi level are averaged over about 0.1 eV, so beside a steep edge they take in its tail.", "The rest of the states lies in shells that aren't named, such as most elements' outer s, or in no orbital, as between the atoms. Most metals' empty p shells aren't projected on, so their neighbours' counts and shares take in part of that weight.", "The remaining notes are on the crystal's structure and ground state.", "r²SCAN can give a metal moments that are too large, or that the real one lacks, and can choose the wrong order."], "caution": "The crystal's structure or ground state is in some doubt; see the notes after the results.", "values": {"filled_shells": {"Rh 4d": {"electrons_per_atom": 8.2, "centre_eV": -2.49, "lower_mark_eV": -4.9, "upper_mark_eV": -0.4}, "Pd 4d": {"electrons_per_atom": 9.3, "centre_eV": -2.71, "lower_mark_eV": -4.8, "upper_mark_eV": -0.6}, "Cu 3d": {"electrons_per_atom": 9.8, "centre_eV": -2.03, "lower_mark_eV": -3.7, "upper_mark_eV": -0.8}}, "states_at_the_fermi_level_per_eV_per_atom": 1.06, "mean_states_per_eV_per_atom_in_ranges_from_the_fermi_level": {"−1.5 to 0 eV": 1.78, "−0.3 to 0 eV": 1.08, "0 to 0.3 eV": 0.87, "0 to 1.5 eV": 0.43}, "shares_at_the_fermi_level_percent": {"Pd 4d": 78, "Rh 4d": 8, "Cu 3d": 4, "the rest": 10}, "states_at_the_fermi_level_per_eV_per_atom_of_its_element": {"Rh 4d": 1.73, "Pd 4d": 1.11, "Cu 3d": 0.21}}, "structure": {"cell": {"a": 3.855, "c": 19.204}, "sites": [["Rh", "1a", 0, 0, 0], ["Pd", "1c", 0.5, 0.5, 0], ["Pd", "2e", 0, 0.5, 0.5], ["Pd", "2h", 0.5, 0.5, 0.2021], ["Pd", "2h", 0.5, 0.5, 0.4009], ["Pd", "4i", 0, 0.5, 0.1024], ["Pd", "4i", 0, 0.5, 0.3016], ["Cu", "2g", 0, 0, 0.2025], ["Cu", "2g", 0, 0, 0.4007]], "relaxed_in": "r²SCAN", "starting_structure": "a calculated one from the Alexandria database"}, "ground_state": {"method": "r²SCAN", "program": "our DFT code", "energy_above_hull_meV_per_atom": 17, "magnetic_order": "ferromagnetic", "kind_of_order_is_decided_in_this_method": false}, "notes_on_the_results": {"notes": ["Within 1.5 eV of the Fermi level the density of states, per eV and atom and averaged over about 0.1 eV, is highest (2.59) at −0.70 eV. Within 1.5 eV of the Fermi level it is lowest (0.23) at +1.15 eV.", "The remaining notes are on the crystal's structure and ground state.", "The magnetic order is undecided, since the lowest states are too close to rank with confidence.", "The ground state leaves out spin–orbit coupling, which is strong on Rh, and can change or remove the moments, and with them the order and any gap."]}, "run_times": {"this_property": ["Our DFT code, r²SCAN single point with density of states, 2 runs (20 atoms, 1,156-point k-mesh for the density of states, spin-polarised): 4.2 min (243 k-points) and 5.4 min (588 k-points) on 16 vCPUs (Intel Xeon)."]}}